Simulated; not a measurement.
{"property": "how strain changes a point defect's energies", "host": "fcc Cu", "formula": "Cu", "defect": "Cr on a site of Cu", "symbol": "Cr_Cu", "method": "Plane-wave PAW DFT, in a supercell of 108 sites with 6×6×6 k-points, Methfessel–Paxton smearing of 0.2 eV and the defect's own symmetry, at 0 K and without vibrations, dispersion or spin–orbit coupling. It started on that site and was rattled and relaxed, and no other site was searched. PBEsol relaxed the atoms to 0.005 eV/Å without strain, and to 0.01 at each strain of the series. r²SCAN and RPBE each moved the atoms again, without strain. Each method has its own lattice and elastic constants, and its cutoff's middle is 390 eV in PBEsol, 570 eV in r²SCAN and 390 eV in RPBE. Each relaxed cell was searched for lower electronic states of that symmetry. A strained one starts from the unstrained structure and magnetic order, so another form may come lower under strain. Dipoles come from the stress less the perfect supercell's, averaged over the defect's own symmetry.", "known_error": "On about 4×4×4 k-points the main method (PBEsol, or RPBE in Fe, Co and Ni) missed 63 measured volumes of solutes and vacancies in elemental metals by just over 25% of their mean size on average, with every clear sign right, which narrowly fails a mark that was set beforehand. It was worst in iron and for both vacancies that were checked, whose contractions came out about twice the measured ones. No compound was checked. The series' departures from straight lines depend on the k-mesh, and are unsure.", "definitions": "Strain and stress are positive in tension. The conventional cell's a lies along x and its b in the plane of x and y, and tensors are listed as xx, yy, zz, yz, xz and xy. The elastic dipole is minus the formation energy's slope in the strain, with the atoms' chemical potentials fixed. The relaxation volume is that energy's slope in the pressure, where 1 Å³ is 6.24 meV/GPa. It's the crystal's change of volume at a fixed number of sites. An atom's listed neighbours are only its nearest, and may leave out bonds that are over about a tenth longer. Under biaxial strain the crystal is a film on the named plane with a free face, and under uniaxial stress a bar along the named direction with free sides, both by linear elasticity.", "notes": [], "host_crystal": {"space_group": "Fm-3m", "a_b_c_Å": {"PBEsol": [3.563, 3.563, 3.563], "r²SCAN": [3.576, 3.576, 3.576], "RPBE": [3.673, 3.673, 3.673]}, "volume_per_atom_Å3": {"PBEsol": 11.31, "r²SCAN": 11.43, "RPBE": 12.39}, "bulk_modulus_GPa": {"PBEsol": 168, "r²SCAN": 162, "RPBE": 124}, "elastic_constants_in_PBEsol_GPa": {"C11": 210, "C12": 148, "C44": 93}}, "structure_in_PBEsol": {"point_group_within_0.04_Å": "m-3m", "in_words": "One Cr has 12 Cu at 2.54 Å, and lies on a site of Cu, which in the perfect crystal has 12 neighbours at a mean 2.52 Å. The largest moments, in μB, are 2.96 on Cr.", "nearest_atoms_Å": ["Cr 0.00 0.00 0.00", "Cu 1.80 1.80 0.00", "Cu 1.80 0.00 1.80", "Cu 1.80 0.00 -1.80", "Cu -1.80 1.80 0.00", "Cu -1.80 -1.80 0.00", "Cu 0.00 -1.80 -1.80", "Cu -1.80 0.00 1.80", "Cu 0.00 1.80 1.80", "Cu 0.00 -1.80 1.80", "Cu 1.80 -1.80 0.00", "Cu -1.80 0.00 -1.80", "Cu 0.00 1.80 -1.80"]}, "change_in_the_cell's_moment_μB": {"PBEsol": 3.8, "r²SCAN": 4.1, "RPBE": 4.0}, "guest's_moment_μB": {"PBEsol": 3.0, "r²SCAN": 3.4, "RPBE": 3.3}, "Bader_charges_and_volumes_in_PBEsol": "Cr +0.68 e and 10.8 Å³", "elastic_dipole_eV": {"PBEsol": [2.9, 2.9, 2.9, 0.0, 0.0, 0.0], "r²SCAN": [4.0, 4.0, 4.0, 0.0, 0.0, 0.0], "RPBE": [2.7, 2.7, 2.7, 0.0, 0.0, 0.0]}, "relaxation_volume_Å3": {"PBEsol": 2.8, "r²SCAN": 4.0, "RPBE": 3.5}, "slopes_of_the_formation_energy": {"meV_per_%_of_biaxial_strain": {"(1 1 1)": {"PBEsol": -38, "r²SCAN": -52, "RPBE": -35}}, "meV_per_%_of_strain_under_uniaxial_stress": {"[1 0 0]": {"PBEsol": -5, "r²SCAN": -7, "RPBE": -5}}}, "agreement_of_the_methods": "Each of the defect's volumes and slopes has 3 methods. Of the 2 that aren't close to zero, they agree on every sign, and their range is a median 30% of the largest size.", "series_in_PBEsol": {"hydrostatic_pressure": {"volume_change_%": [-1.5, 0.0, 1.5], "pressure_GPa": [2.62, 0.0, -2.42], "defect": {"change_in_formation_energy_meV": [45, 0, -44], "mean_distance_from_Cr_to_its_12_nearest_Cu_Å": [2.53, 2.543, 2.556]}}, "biaxial_strain_on_(1 1 1)": {"strain_%": [-2.0, -1.0, 0.0, 1.0, 2.0], "stress_GPa": [-7.39, -3.45, 0.0, 3.0, 5.59], "volume_change_per_unit_strain": 1.28, "defect": {"change_in_formation_energy_meV": [76, 38, 0, -37, -71], "mean_distance_from_Cr_to_its_12_nearest_Cu_Å": [2.521, 2.532, 2.543, 2.554, 2.566]}}, "uniaxial_stress_along_[1 0 0]": {"strain_%": [-1.0, 0.0, 1.0], "stress_GPa": [-0.84, 0.0, 0.92], "volume_change_per_unit_strain": 0.17, "defect": {"change_in_formation_energy_meV": [5, 0, -6], "mean_distance_from_Cr_to_its_12_nearest_Cu_Å": [2.542, 2.543, 2.545]}}}, "run_times": ["PBEsol relaxation, in the DFT code (108 atoms): 36 s on 32 vCPUs (AMD EPYC).", "PBEsol relaxation and search for lower states of the perfect supercell, in the DFT code (108 atoms): 97 s on 16 vCPUs (AMD EPYC).", "PBEsol relaxation and search for lower states, in the DFT code (108 atoms): 86 s on 32 vCPUs (AMD EPYC).", "PBEsol relaxations and searches for lower states under strain of the perfect supercell, in the DFT code, 3 runs (108 atoms): 188 to 778 s each on 16 vCPUs (AMD EPYC).", "PBEsol relaxations and searches for lower states under strain, in the DFT code, 3 runs (108 atoms): 158 to 1,211 s each on 32 vCPUs (AMD EPYC, Intel Xeon).", "r²SCAN relaxation and search for lower states of the perfect supercell, in the DFT code (108 atoms): 183 s on 16 vCPUs (AMD EPYC).", "r²SCAN relaxation and search for lower states, in the DFT code (108 atoms): 144 s on 32 vCPUs (AMD EPYC).", "RPBE relaxation and search for lower states of the perfect supercell, in the DFT code (108 atoms): 114 s on 16 vCPUs (AMD EPYC).", "RPBE relaxation and search for lower states, in the DFT code (108 atoms): 105 s on 32 vCPUs (AMD EPYC)."]}